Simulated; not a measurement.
{"formula": "K3VO(CO3)(O2)2", "space_group": "Cm", "property": "second-order optical susceptibility", "method": {"name": "r²SCAN perturbation theory to third order, for the electrons at low frequency with the ions held", "program": "The DFT code, with our own scripts for the figures over directions", "known_error": "In our tests on 17 crystals with gaps over 1.5 eV in r²SCAN, a main entry was typically 15% from the one measured with infrared light and at worst 3 times it, in NaNO₂, and small entries were far rougher."}, "notes": ["The response has local fields but no excitons, and keeps r²SCAN's own gap, which is about 2.7 eV on its k-mesh, though a mesh can miss the band edges.", "d is half of χ⁽²⁾, in Voigt's notation with x along a, y along b and z normal to both. Symmetry, and Kleinman's at low frequency, gives the entries that aren't listed, and all change sign in the inverted crystal.", "A powder's d is Kurtz and Perry's root mean square over orientations, which ignores phase matching. The largest d is a size, without its sign.", "Miller's ratio is the powder's d over the cube of the mean linear susceptibility.", "The remaining notes are on the crystal's structure and ground state.", "In a chromate or an alkali metal's vanadate, the gap in r²SCAN can be too wide, as four were by 15 to 23% in our tests."], "values": {"powder_d_pm_per_V": 2.19, "largest_d_with_pump_and_harmonic_polarised_alike_pm_per_V": 4.86, "light_polarised_for_that_d": "at θ = 54° from z and φ = 0° from x", "d_pm_per_V": {"d11": 2.56, "d13": 1.96, "d31": 1.64, "d12": -1.07, "d32": 0.8, "d33": -0.14}, "refractive_indices_for_light_polarised": {"at θ = 47° from z and φ = 180° from x": 1.584, "along b": 1.594, "at θ = 43° from z and φ = 0° from x": 1.612}, "miller_ratio_pm_per_V": 0.588}, "structure": {"cell": {"a": 8.876, "b": 9.232, "c": 5.583, "beta": 122.79}, "sites": [["K", "2a", 0, 0, 0], ["K", "4b", 0.0341, 0.2831, 0.5446], ["V", "2a", 0.4019, 0, 0.9065], ["C", "2a", 0.7416, 0, 0.2595], ["O", "2a", 0.2971, 0, 0.5618], ["O", "2a", 0.6432, 0, 0.3637], ["O", "2a", 0.6518, 0, 0.9786], ["O", "2a", 0.9099, 0, 0.4076], ["O", "4b", 0.2888, 0.1395, -0.0028], ["O", "4b", 0.4258, 0.2073, 0.9705]], "relaxed_in": "r²SCAN", "starting_structure": "a measured one from the Crystallography Open Database"}, "ground_state": {"method": "r²SCAN", "program": "dft", "energy_above_hull_meV_per_atom": 56, "magnetic_order": "none"}, "run_times": {"this_property": ["r²SCAN DFPT Raman tensors and χ⁽²⁾ with their ground state (13 atoms, 4×4×4 k-mesh, further k-points of its own for the field's response): 37 s on 16 vCPUs (AMD EPYC)."]}}